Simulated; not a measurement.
{"formula": "SrAuGa3", "space_group": "Cmcm", "property": "optical response and colour of a metal", "method": {"name": "r²SCAN", "program": "dft", "known_error": "In our tests on 21 metals, its reflectance near 633 nm missed the measured one by 4 percentage points in the median, but by 19 to 28 in copper, TiN and AuAl₂, and in an earlier test by 38 in VN."}, "notes": ["The spectrum is that of independent particles, without local fields or spin–orbit coupling. The free electrons' damping isn't calculated, but taken as 0.1 eV. The transitions between bands are smeared by 0.1 eV, and their lifetimes, which would smooth peaks and dips, are left out.", "A reflectance is a flat surface's at normal incidence, and the colour is that of its mirror reflection in daylight. They and ε are means over polarisations. The film is free-standing and has that mean ε, and the sunlight is AM1.5G. The sphere is far smaller than the wavelength, and a value for a range is a mean over photon energy.", "r²SCAN puts the filled d bands of Au too high, so any transitions from them begin too low, in a true metal by some tenths of an eV.", "The lowest plasmon is taken as the first energy at which ε₁ rises through zero with an ε₂ under 2, or under 5 if that zero is sharp. The strongest peak of energy loss can lie far higher. Over 8 eV ε₁ often grazes zero, so the plasmon can be many eV wide, and another zero could have counted. Its energy hasn't been tested against measurement."], "structure": {"cell": {"a": 6.303, "b": 10.867, "c": 6.143}, "sites": [["Sr", "4c", 0, 0.242, 0.25], ["Au", "4c", 0, 0.8782, 0.25], ["Ga", "4c", 0, 0.6421, 0.25], ["Ga", "8e", 0.2673, 0, 0]], "relaxed_in": "r²SCAN", "starting_structure": "a guess, made by putting other elements into another crystal's structure, and relaxing or resizing it with learned potentials"}, "values": {"unscreened_plasma_energy_of_free_electrons_eV": 5.46, "least_unscreened_plasma_energy_over_polarisations_eV": 5.05, "polarisation_of_plasmon_and_onset": "along c", "lowest_plasmon_eV": 12.52, "interband_onset_eV": null, "reflectance_percent": {"450 nm": 54, "550 nm": 57, "633 nm": 62, "650 nm": 63}, "permittivity_at_633_nm": {"ε1": -8.8, "ε2": 16}, "interband_ε2": {"0.5 eV": 37, "0.75 eV": 45, "1 eV": 39, "1.25 eV": 29, "1.5 eV": 23, "2 eV": 15, "3 eV": 13, "5 eV": 5.5}, "plasmonic_quality_−ε1/ε2_at_633_nm": 0.55, "colour_CIELAB": {"L*": 80, "a*": 2, "b*": 3, "C*": 4}, "sunlight_absorbed_by_an_opaque_piece_percent": 35, "daylight_through_a_10_nm_film_percent": 29, "width_of_hyperbolic_range_eV": 0.0, "absorption_of_a_small_sphere_in_water_um2_per_um3": {"400 to 700 nm": 17, "700 to 1350 nm": 4.8}, "mean_interband_ε2_from_800_to_2500_nm": 35}, "ground_state": {"method": "r²SCAN", "program": "dft", "energy_above_hull_meV_per_atom": 0, "magnetic_order": "none"}, "notes_on_the_results": {"notes": ["The free electrons' plasma energy is 5.46 eV (5.3 along a, 5.0 along b and 6.0 along c). The plasmon is given for light polarised along c, where the crystal conducts best. With the transitions between bands, the lowest plasmon lies at 12.52 eV, where that polarisation's ε₁ rises through zero and ε₂, with the free electrons' part, is 0.68.", "For light polarised along c, the ε₂ of the transitions between bands is already over 1 at 0.3 eV, the lowest energy that is looked at, so no onset is given. A clear window, in which it stays under 1 just above the plasmon, is looked for only where the plasmon lies under 5 eV.", "At 633 nm, by axis, ε is −11 + 18i along a, −2.9 + 12i along b and −12 + 18i along c. Depending on the polarisation, it reflects 67% along a, 51% along b and 68% along c, a contrast of 17 points.", "The absorption of a small sphere of it in water has no strong, clear peak between 0.5 and 5 eV, but rises to 103 μm² per μm³ by 5 eV. The sphere's plasmon needs ε₁ near −3.5 and a small ε₂.", "From 2.13 eV to 2.78 eV, ε₁ is negative for one polarisation and positive for another. But to count as hyperbolic it has to be larger in size than ε₂ in both, and no such range is 0.05 eV wide. Within that stretch it comes nearest at 2.40 eV, where ε is −8.2 + 14i along a, 3.2 + 13i along b and −7.8 + 13i along c."]}, "run_times": {"this_property": ["r²SCAN single point with independent-particle optics (10 atoms, 300 k-points, 150-point k-mesh for the optics, 141 bands, k·p interpolation between the k-points): 1.8 min on 4 vCPUs (AMD EPYC)."]}}